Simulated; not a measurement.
{"material": "amorphous SiO₂/largely crystalline HfO₂ with an oxide layer of 75% La and 25% Sn", "family": "dipole layers between amorphous silica and largely crystalline hafnia", "design": {"dopant": "Sn", "codopant": "La", "share": 75}, "added_cations_1e14_per_cm2": {"La": 5.44, "Sn": 1.81}, "method": "Learned potentials made this structure. NEP89 quenched the two films, and PET-MAD relaxed them, and then, with every mass set to 25 u, melted the middle of the stack at 5000 K, held it at 3200 K for 4.5 ps, cooled it to 1400 K in 9 ps and then to 100 K, and relaxed it. r²SCAN at 500 eV (PAW, Γ point, dipole correction) then relaxed it for up to 12 steps, towards 0.12 eV/Å. Atoms tagged 0 stayed where the potentials put them, and those tagged 2 moved as one body. The undoped stacks' and crystalline oxides' values were calculated beforehand in the DFT code, with the same PAW files. A threshold shift is the vacuum step of a blank, which is the same stack with a layer of HfO₂, less this stack's.", "check_against_measurements": "This method missed its check: for six elements, differences between mean shifts were 0.32 V off, where 0.25 was allowed and predicting no change gives 0.44. That supports a large change's direction, and not its size. The other quantities are unchecked. No measured shift was compared for Sn.", "limits": "There is no silicon channel, gate metal or fixed charge, and the layer was put at the interface by hand. The potentials have no explicit long-range electrostatics. PET-MAD's energies favour large dipoles more than r²SCAN's do, so it probably exaggerates differences between layers. The slab's free faces can set its gap. The melt's height is fixed by an assumed volume for each oxide, which the added thickness mostly repeats.", "note": "This is one small glass. Its step scatters from glass to glass by 0.6 to 1.2 V, depending on the layer, so only the mean of many is a prediction. A state's shares are as the DFT code divides it among the atoms, and another division would give other shares.", "zero_of_the_shifts": "The blank only adds HfO₂ to HfO₂, which should shift nothing, yet its vacuum step lies 0.26 ± 0.05 V from that of the stack with no layer, for an unknown cause. So the zero of these shifts is unsure by about that much, and those from the blank were mostly more negative than the measured ones.", "threshold_shift_of_all_cells_V": {"mean": -0.511, "standard_error": 0.065, "cells": 123, "mean_from_the_stack_with_no_layer": -0.237}, "r2SCAN": {"vacuum_step_hafnia_less_silica_eV": -0.601, "slab_gap_eV": 2.997, "highest_filled_state_shares": {"O": 0.94, "Si": 0.0, "Hf": 0.05, "La": 0.01, "Sn": 0.0}, "lowest_empty_state_shares": {"O": 0.58, "Si": 0.05, "Hf": 0.04, "La": 0.03, "Sn": 0.3}, "threshold_shift_V": -0.9, "largest_force_left_eV_per_angstrom": 0.052, "dopants": {"La": {"effective_coordination_number": 5.11, "oxygen_bond_angstrom": 2.407, "share_of_its_oxygens_on_Si": 0.17, "share_of_its_oxygens_on_Hf": 0.83}, "Sn": {"effective_coordination_number": 4.45, "oxygen_bond_angstrom": 1.987, "share_of_its_oxygens_on_Si": 0.56, "share_of_its_oxygens_on_Hf": 0.44}}, "Si_O_Si_bridges": 42, "oxygens_on_one_Si": 12, "O_O_bonds": 0}, "structure_from_the_learned_potentials": {"cell_angstrom": [10.5, 10.5, 30.0], "elements": "O Si O O O O Si O O O Si O O O Si O O Si O Si O Si O O O Si O Si Si O Si Si O O O O Si O O O O O Si O O O O O Si Si Si Si O O O O O O O O Si O O Si Si Si O O Si O Si O O Hf O Hf Hf Hf Hf O Hf O Hf Hf O O Hf O Hf O Hf O Hf O O Hf O O O Hf O Hf O O O O O O O O O O Hf O O O O O O O O O O O Hf Hf Hf O Hf O O Hf O O O O Hf O Hf O Hf O O O La La La O O O La Sn O La O O O O O Sn O O O La O", "tags": "010100001001101001000101011101000010001111011110110101011011111010010011112211221221121212112222111112212221122121222111122212211112121112222121111111111111111111111", "positions_angstrom": [[2.121, 7.28, 5.41], [6.589, 9.128, 9.997], [10.264, 1.556, 8.145], [4.815, 4.968, 13.781], [2.691, 8.242, 7.899], [8.355, 8.876, 6.964], [4.831, 10.38, 6.294], [0.05, 10.174, 6.184], [9.236, 9.788, 14.596], [6.27, 8.581, 8.532], [0.687, 0.964, 6.921], [3.544, 10.496, 12.538], [1.18, 2.685, 10.307], [10.127, 7.461, 5.781], [2.932, 9.397, 13.649], [0.096, 8.623, 8.197], [5.405, 4.219, 6.56], [4.461, 5.301, 10.122], [1.073, 3.748, 7.75], [0.381, 2.865, 8.904], [3.674, 9.359, 5.715], [8.736, 3.901, 10.603], [3.021, 3.514, 5.887], [7.714, 1.225, 12.474], [0.8, 4.905, 5.426], [5.972, 4.924, 12.661], [6.722, 6.351, 12.542], [7.395, 2.287, 13.684], [0.868, 6.426, 5.994], [5.315, 4.458, 11.219], [1.425, 3.586, 6.174], [3.498, 0.993, 8.516], [4.831, 1.484, 5.82], [4.603, 10.494, 7.886], [7.295, 0.109, 10.068], [6.742, 6.724, 6.803], [9.913, 8.779, 6.735], [4.023, 2.496, 8.118], [3.295, 0.649, 10.06], [1.332, 5.072, 11.662], [7.534, 2.802, 10.413], [9.728, 3.51, 11.846], [6.857, 8.356, 7.046], [2.967, 4.783, 9.662], [2.862, 10.428, 14.928], [9.599, 3.807, 9.26], [3.753, 6.517, 11.035], [1.055, 6.288, 7.612], [2.25, 5.914, 10.648], [7.982, 6.788, 11.609], [1.317, 7.613, 8.502], [1.204, 6.866, 15.992], [0.813, 2.128, 5.771], [2.49, 6.186, 15.294], [2.126, 0.716, 7.664], [5.4, 1.401, 11.343], [6.081, 1.766, 14.491], [6.137, 9.443, 6.05], [8.254, 5.441, 10.737], [1.394, 7.146, 10.038], [4.361, 0.14, 11.155], [4.994, 5.48, 16.75], [1.633, 2.807, 12.963], [5.452, 5.758, 7.173], [7.029, 1.399, 11.02], [3.242, 7.932, 6.382], [4.287, 6.706, 6.566], [5.171, 9.31, 10.786], [4.372, 2.923, 6.575], [5.309, 5.519, 8.78], [0.867, 3.478, 11.743], [9.277, 7.312, 12.394], [4.192, 2.015, 20.848], [9.31, 0.895, 15.758], [2.542, 3.403, 22.569], [4.292, 4.817, 23.055], [4.516, 5.763, 18.674], [8.694, 3.744, 18.999], [4.291, 10.064, 23.068], [6.046, 5.929, 22.774], [6.047, 8.131, 20.457], [9.54, 3.399, 22.573], [0.791, 4.814, 23.055], [2.472, 8.598, 20.494], [2.583, 2.083, 18.931], [2.541, 0.677, 22.772], [9.43, 8.455, 20.528], [4.29, 8.69, 24.54], [4.511, 6.604, 15.117], [7.788, 3.441, 24.528], [4.303, 0.597, 19.345], [10.35, 6.881, 15.054], [9.542, 2.148, 24.157], [2.541, 8.651, 22.585], [4.288, 3.445, 24.526], [0.793, 10.062, 23.068], [8.718, 2.355, 14.604], [7.806, 9.881, 20.841], [8.782, 1.701, 19.148], [0.638, 5.611, 19.215], [2.563, 9.789, 18.783], [7.794, 4.815, 23.058], [0.791, 6.249, 24.586], [7.509, 8.847, 17.322], [4.292, 1.006, 24.585], [6.039, 3.404, 22.571], [6.039, 8.652, 22.585], [2.611, 4.879, 18.798], [7.63, 4.098, 20.669], [0.792, 1.004, 24.587], [0.794, 3.443, 24.526], [9.507, 9.581, 18.857], [2.542, 7.396, 24.164], [4.363, 4.673, 20.93], [7.797, 6.248, 24.588], [9.541, 0.672, 22.777], [6.044, 0.677, 22.774], [0.795, 9.871, 20.972], [0.186, 3.557, 18.666], [6.15, 1.588, 19.152], [1.055, 4.576, 20.927], [9.543, 5.927, 22.77], [9.54, 8.648, 22.583], [4.292, 6.25, 24.584], [5.866, 3.154, 20.507], [7.79, 10.062, 23.07], [6.042, 2.152, 24.156], [9.202, 5.777, 18.944], [2.759, 3.515, 20.418], [5.797, 9.575, 19.122], [7.63, 0.862, 16.785], [2.542, 2.153, 24.154], [4.113, 9.819, 20.967], [2.54, 5.929, 22.77], [4.308, 8.137, 16.634], [0.797, 7.412, 20.125], [7.635, 10.479, 18.756], [7.792, 1.003, 24.59], [9.543, 7.395, 24.164], [0.792, 8.69, 24.54], [6.044, 7.398, 24.166], [3.97, 7.316, 20.049], [7.787, 8.689, 24.542], [7.859, 7.347, 20.759], [3.765, 2.44, 13.65], [0.438, 0.954, 19.188], [7.644, 6.552, 17.126], [6.218, 6.706, 18.969], [0.809, 5.843, 17.177], [1.38, 8.43, 16.432], [1.757, 3.472, 16.842], [10.209, 8.321, 13.757], [1.48, 8.881, 13.137], [5.798, 2.777, 16.806], [7.511, 8.027, 10.697], [3.63, 2.942, 15.743], [0.438, 1.368, 16.731], [6.442, 7.298, 15.217], [4.032, 8.27, 13.918], [2.98, 9.579, 16.787], [4.428, 0.472, 17.213], [7.034, 3.753, 13.055], [7.697, 4.045, 17.349], [6.157, 9.505, 15.702], [5.17, 3.888, 18.775]]}, "structure_after_r2SCAN": {"cell_angstrom": [10.5, 10.5, 30.0], "elements": "O Si O O O O Si O O O Si O O O Si O O Si O Si O Si O O O Si O Si Si O Si Si O O O O Si O O O O O Si O O O O O Si Si Si Si O O O O O O O O Si O O Si Si Si O O Si O Si O O Hf O Hf Hf Hf Hf O Hf O Hf Hf O O Hf O Hf O Hf O Hf O O Hf O O O Hf O Hf O O O O O O O O O O Hf O O O O O O O O O O O Hf Hf Hf O Hf O O Hf O O O O Hf O Hf O Hf O O O La La La O O O La Sn O La O O O O O Sn O O O La O", "tags": "010100001001101001000101011101000010001111011110110101011011111010010011112211221221121212112222111112212221122121222111122212211112121112222121111111111111111111111", "positions_angstrom": [[2.121, 7.28, 5.41], [6.543, 9.016, 10.051], [10.264, 1.556, 8.145], [4.704, 4.822, 13.837], [2.691, 8.242, 7.899], [8.355, 8.876, 6.964], [4.831, 10.38, 6.294], [0.05, 10.174, 6.184], [9.114, 9.632, 14.724], [6.27, 8.581, 8.532], [0.687, 0.964, 6.921], [3.45, 10.302, 12.546], [1.202, 2.674, 10.283], [10.127, 7.461, 5.781], [2.881, 9.216, 13.711], [0.096, 8.623, 8.197], [5.405, 4.219, 6.56], [4.466, 5.267, 10.132], [1.073, 3.748, 7.75], [0.381, 2.865, 8.904], [3.674, 9.359, 5.715], [8.726, 3.792, 10.662], [3.021, 3.514, 5.887], [7.668, 1.117, 12.604], [0.8, 4.905, 5.426], [5.881, 4.797, 12.736], [6.679, 6.203, 12.664], [7.303, 2.167, 13.811], [0.868, 6.426, 5.994], [5.304, 4.411, 11.231], [1.425, 3.586, 6.174], [3.498, 0.993, 8.516], [4.831, 1.484, 5.82], [4.603, 10.494, 7.886], [7.291, -0.03, 10.205], [6.742, 6.724, 6.803], [9.913, 8.779, 6.735], [4.023, 2.496, 8.118], [3.299, 0.625, 10.061], [1.312, 5.042, 11.632], [7.543, 2.66, 10.505], [9.752, 3.409, 11.874], [6.857, 8.356, 7.046], [2.973, 4.768, 9.644], [2.857, 10.251, 14.994], [9.569, 3.755, 9.295], [3.753, 6.476, 11.048], [1.055, 6.288, 7.612], [2.253, 5.888, 10.642], [7.909, 6.66, 11.708], [1.317, 7.613, 8.502], [1.069, 6.718, 16.16], [0.813, 2.128, 5.771], [2.328, 6.047, 15.415], [2.126, 0.716, 7.664], [5.368, 1.263, 11.447], [5.996, 1.628, 14.615], [6.137, 9.443, 6.05], [8.228, 5.322, 10.84], [1.412, 7.136, 10.033], [4.298, 0.037, 11.187], [4.729, 5.281, 16.928], [1.674, 2.756, 12.923], [5.452, 5.758, 7.173], [7.007, 1.273, 11.138], [3.242, 7.932, 6.382], [4.287, 6.706, 6.566], [5.095, 9.213, 10.769], [4.372, 2.923, 6.575], [5.309, 5.519, 8.78], [0.886, 3.439, 11.731], [9.174, 7.256, 12.498], [4.037, 1.757, 21.041], [9.177, 0.735, 15.887], [2.38, 3.142, 22.774], [4.13, 4.556, 23.26], [4.376, 5.512, 18.886], [8.552, 3.498, 19.181], [4.13, 9.803, 23.274], [5.884, 5.668, 22.98], [5.881, 7.9, 20.649], [9.378, 3.138, 22.778], [0.63, 4.554, 23.26], [2.318, 8.36, 20.692], [2.424, 1.845, 19.129], [2.379, 0.416, 22.978], [9.274, 8.206, 20.737], [4.128, 8.429, 24.745], [4.362, 6.404, 15.26], [7.626, 3.181, 24.733], [4.158, 0.346, 19.549], [10.204, 6.727, 15.225], [9.38, 1.887, 24.362], [2.379, 8.39, 22.79], [4.126, 3.184, 24.731], [0.631, 9.802, 23.274], [8.61, 2.236, 14.762], [7.652, 9.635, 21.029], [8.648, 1.451, 19.301], [0.49, 5.382, 19.42], [2.446, 9.529, 18.946], [7.632, 4.554, 23.263], [0.629, 5.988, 24.791], [7.352, 8.619, 17.488], [4.13, 0.745, 24.79], [5.877, 3.144, 22.776], [5.877, 8.391, 22.79], [2.462, 4.633, 19.016], [7.476, 3.831, 20.849], [0.63, 0.744, 24.792], [0.632, 3.182, 24.731], [9.349, 9.308, 19.052], [2.38, 7.135, 24.369], [4.205, 4.404, 21.127], [7.635, 5.988, 24.794], [9.38, 0.411, 22.982], [5.882, 0.416, 22.98], [0.65, 9.634, 21.161], [0.041, 3.333, 18.823], [6.009, 1.336, 19.356], [0.884, 4.325, 21.125], [9.381, 5.666, 22.976], [9.378, 8.387, 22.789], [4.13, 5.989, 24.789], [5.716, 2.893, 20.713], [7.628, 9.801, 23.276], [5.88, 1.892, 24.361], [9.058, 5.53, 19.141], [2.592, 3.263, 20.634], [5.65, 9.337, 19.306], [7.519, 0.633, 16.933], [2.381, 1.892, 24.359], [3.962, 9.565, 21.163], [2.378, 5.668, 22.975], [4.172, 7.994, 16.691], [0.648, 7.17, 20.335], [7.499, 10.228, 18.934], [7.63, 0.743, 24.795], [9.381, 7.134, 24.369], [0.63, 8.429, 24.745], [5.882, 7.137, 24.371], [3.81, 7.064, 20.251], [7.625, 8.428, 24.747], [7.695, 7.111, 20.945], [3.676, 2.198, 13.815], [0.305, 0.679, 19.329], [7.526, 6.318, 17.307], [6.061, 6.494, 19.13], [0.714, 5.739, 17.392], [1.246, 8.307, 16.532], [1.659, 3.278, 17.063], [10.129, 8.17, 13.916], [1.386, 8.738, 13.265], [5.658, 2.51, 17.009], [7.377, 7.841, 10.74], [3.497, 2.728, 15.898], [0.318, 1.154, 16.853], [6.303, 7.043, 15.393], [3.952, 8.061, 13.966], [2.854, 9.431, 16.905], [4.278, 0.296, 17.397], [6.928, 3.606, 13.136], [7.556, 3.807, 17.536], [6.058, 9.267, 15.827], [5.066, 3.655, 18.967]]}, "run_times": ["melt and quench of 2 cells with the learned potential PET-MAD, 64 runs (165 atoms): 2,073 to 5,273 s each on 4 vCPUs (AMD EPYC, Intel Xeon).", "r²SCAN relaxation, 128 runs (165 atoms): 131 to 2,076 s each on 16 vCPUs (AMD EPYC, Intel Xeon).", "HSE06 single point, 4 runs (165 atoms): 405 to 463 s each on 16 vCPUs (AMD EPYC)."]}